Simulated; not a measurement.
{"fragment": "CH3Cl", "formula": "CH3Cl", "face": "Mo(321)", "about": "Part of a network of reactions for the thermal atomic layer deposition of Mo on itself. The slab was cut from the crystal at rev-vdW-DF2's lattice (a = 3.149 Å), and is 8.2 Å thick, with its lowest 45% of atoms held. It has narrow (110) terraces, between close-packed steps. In rev-vdW-DF2's tests of this slab with Cl, CO and an adatom, a finer k-mesh than the energies' moved an energy of adsorption by up to 0.02 eV (0.9%), a wider cell (where the site was the same) by 0.010 eV (0.5%), and more held layers by 0.007 eV (0.4%), where the percentages are of those energies' mean size.", "method": "Plane-wave PAW DFT. rev-vdW-DF2 made the structures and vibrations, from starts that learned potentials proposed, and r²SCAN+rVV10, optB88-vdW and RPBE are single points on those structures. optB88-vdW is close kin to rev-vdW-DF2, so their agreement shows little, and RPBE has no dispersion, so it binds large fragments too weakly. A star marks what is adsorbed. Each fragment is alone in its cell on a clean face, where a film that grows is crowded and rough. Energies are electronic, with no zero-point energy unless they say so. The slab is Mo66, with its lowest 30 atoms held, in a cell of 1.11 nm² by 25 Å, with a dipole correction. Its k-mesh is 2×2 shifted for structures and 3×3 for energies, which are extrapolated from a Gaussian smearing of 0.2 eV. Each energy had a search for lower electronic states. rev-vdW-DF2's also tested for a magnet, and the other methods have spin only where it found one. Free molecules and solids were relaxed in rev-vdW-DF2 too, in cells and meshes of their own, and each method has one cutoff for them and the slab. Atoms count as bonded within 1.22 times the sum of their covalent radii plus 0.1 Å, and hollows of different stacking aren't told apart. Wavenumbers are with the slab held still, so by the reduced mass the stretch of a bond to one of its atoms is too low, by up to about half where that atom is much the lighter.", "search": "The learned potential PET-MAD relaxed 40 starts, which were made by docking it at random sites. It then tried 16 changes to the lowest. Another learned potential relaxed 96 more starts. DFT relaxed 5 of the proposed structures.", "known_errors": ["Against 9 binding energies of H, O and small molecules on Ru, Rh and Ir, derived from measurements, the mean absolute error was 0.33 eV (29% of the mean size) in rev-vdW-DF2, 0.49 (43%) in r²SCAN+rVV10, 0.33 (29%) in optB88-vdW and 0.29 (25%) in RPBE. In rev-vdW-DF2, all of them were too strong. RPBE's error is mostly that of NH₃ and two alkanes, which it binds too weakly or not at all. In rev-vdW-DF2, 7 differences between them of over 0.2 eV (0.61 on average) were 25% off, and 100% had the right sign. So rev-vdW-DF2 missed our pass mark (0.2 eV and 25%, with differences under 50% off and 85% right in sign). Trends between faces are barely tested. No measured case had a halogen, a precursor or a large ligand, or was on Mo or a compound.", "A random 75 early fragments were searched again, about three times as hard and from another seed. In rev-vdW-DF2 that found a state over 0.1 eV lower (3% of a mean formation energy) in 6 of them, by at most 0.8 eV. The larger ones among them had had about 50 to 65 starts on PET-MAD, where later ones have 112."], "adsorption_energy_eV": {"reaction": "CH3Cl(g) → CH3Cl*", "rev-vdW-DF2": -0.88, "r²SCAN+rVV10": -1.03, "optB88-vdW": -0.89, "RPBE": -0.26, "range": "0.77 eV, 101% of their mean size (0.15 eV without RPBE)", "signs": "agree"}, "formation_energy_eV": {"reaction": "CH4(g) + HCl(g) → CH3Cl* + H2(g)", "rev-vdW-DF2": -0.03, "r²SCAN+rVV10": -0.08, "optB88-vdW": -0.07, "RPBE": 0.68, "range": "0.76 eV, 353% of their mean size (0.05 eV without RPBE)", "signs": "differ, but only by RPBE's"}, "desorption": {"about": "Whole, by detailed balance with an ideal gas, assuming that every collision sticks with no barrier, on 15 sites a nm². It may react sooner. The adsorbate's atoms vibrate harmonically on a rigid slab, with imaginary modes and those under 50 cm⁻¹ raised to that, which understates the entropy of what is loosely bound.", "°C": [200, 300, 400], "rev-vdW-DF2_zero_point_change_on_adsorbing_eV": 0.01, "free_energy_of_adsorption_at_10_Pa_eV": {"rev-vdW-DF2": [0.22, 0.44, 0.65], "r²SCAN+rVV10": [0.07, 0.29, 0.51], "optB88-vdW": [0.21, 0.43, 0.64], "RPBE": [0.84, 1.06, 1.28]}, "log10_rate_constant_per_s": {"rev-vdW-DF2": [6.4, 7.9, 8.8], "r²SCAN+rVV10": [4.9, 6.6, 7.8], "optB88-vdW": [6.3, 7.8, 8.8], "RPBE": [13.1, 13.4, 13.5], "range": [8.2, 6.8, 5.7], "range_without_RPBE": [1.5, 1.3, 1.0]}}, "in_rev-vdW-DF2": {"bonded": "Cl to 2 Mo", "bonds_to_the_slab_Å": {"Cl5–Mo(s)": [2.55, 2.62]}, "own_bonds_Å": {"C1–H2": 1.1, "C1–H3": 1.09, "C1–H4": 1.09, "C1–Cl5": 1.87}, "bader_charge_e": -0.1, "bader_charges_e": {"C1": 0.05, "H2": 0.09, "H3": 0.06, "H4": 0.07, "Cl5": -0.36}, "work_function_eV": {"clean": 4.45, "with_it": 3.78}, "d_band_centre_of_the_bonded_atoms_when_clean_eV": -0.15, "largest_move_of_a_slab_atom_Å": 0.07, "wavenumbers_cm-1": "51 64 91 132 144 171 483 942 958 1273 1390 1400 2944 3069 3105", "poses_and_their_eV_above_it_on_the_structures_mesh": [["Cl to 2 Mo", 0.0], ["Cl to 1 Mo", 0.15]], "structure_Å": "C1 0.00 0.00 2.82; H2 0.33 0.54 1.93; H3 -0.56 0.63 3.52; H4 0.80 -0.57 3.30; Cl5 -1.22 -1.27 2.19; Mo(s) -2.47 -0.44 0.04; Mo(s) -0.43 -2.40 0.04"}, "run_times": ["a search for a fragment's poses with the learned potential PET-MAD (71 atoms): 183 s on 16 vCPUs (Intel Xeon).", "relaxations with a learned potential, and not DFT (71 atoms): 14 s on one shared H100.", "rev-vdW-DF2 relaxation of a slab, 6 runs (66 to 71 atoms): 29 to 326 s each on 16 vCPUs (AMD EPYC, Intel Xeon).", "rev-vdW-DF2 single point on a slab, with a search for lower electronic states, 3 runs (66 to 71 atoms): 16 to 647 s each on 16 vCPUs (AMD EPYC, Intel Xeon).", "r²SCAN+rVV10 single point on a slab, with a search for lower electronic states, 2 runs (66 to 71 atoms): 117 to 344 s each on 16 vCPUs (AMD EPYC, Intel Xeon).", "optB88-vdW single point on a slab, with a search for lower electronic states, 2 runs (66 to 71 atoms): 36 to 87 s each on 16 vCPUs (AMD EPYC).", "RPBE single point on a slab, with a search for lower electronic states, 2 runs (66 to 71 atoms): 34 to 45 s each on 16 vCPUs (AMD EPYC).", "rev-vdW-DF2 force constants of an adsorbate by finite differences in the DFT code (71 atoms): 524 s on 16 vCPUs (AMD EPYC)."]}